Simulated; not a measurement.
{"formula": "Li3BO3", "space_group": "P2_1/c", "property": "point defect", "of": {"defect": "Si on B's site"}, "method": {"name": "r²SCAN supercell at one k-point, searched from several starting structures in PBEsol, corrected for its size, and set against HSE06's band edges", "program": "VASP 6.6.1, with our DFT code for the band edges and the permittivity, and pydefect 0.10.1 for the correction"}, "notes": ["Charges from +1 to −1 were calculated, in a supercell of 112 atoms whose images lie 9.5 Å apart. There, at one mean-value k-point, away from Γ, VASP relaxed nine defect structures with PBEsol, and then, with r²SCAN, the best at each charge that the defect held. A relaxation stops, often at its first step in the second functional, once it is predicted to gain under 4 meV more in the first or 8 meV in the second, and that gain is counted. One that runs out of steps may have up to 50 meV left. The size correction (after Kumagai and Oba) uses a static permittivity of 5.3 to 8.5 by axis.", "The remaining notes are on the crystal's structure and ground state.", "The gap in r²SCAN is typically 20 to 30% too narrow, by our tests."], "caution": "Some of these results are doubtful; see the notes after them.", "structure": {"cell": {"a": 3.24, "b": 9.143, "c": 8.272, "beta": 101}, "sites": [["Li", "4e", 0.0087, 0.2324, 0.4826], ["Li", "4e", 0.2239, 0.0231, 0.8879], ["Li", "4e", 0.4076, 0.5729, 0.8671], ["B", "4e", 0.302, 0.1861, 0.2458], ["O", "4e", 0.1363, 0.1736, 0.7215], ["O", "4e", 0.2725, 0.0935, 0.1118], ["O", "4e", 0.4728, 0.1375, 0.4015]], "relaxed_in": "r²SCAN", "starting_structure": "a measured one from the Crystallography Open Database"}, "values": {"host_band_gap_eV": 7.27, "stable_charges": [1, -1], "transition_levels": [{"charges": "+1/-1", "above_valence_band_eV": 4.88, "below_conduction_band_eV": 2.38}], "formation_energy_with_fermi_level_at_valence_band_top_eV": {"+1": -2.58, "0": 2.63, "-1": 7.2}, "formation_energy_with_fermi_level_in_mid_gap_eV": 1.06, "growth_for_these_energies": {"favours_the_defect": "most", "chemical_potentials_from_elements_at_0_K_eV": {"Si": -0.48, "B": -0.08}, "in_equilibrium_with": ["solid LiB₃ from the Materials Project", "solid B₆O from the Materials Project", "solid Li₄SiO₄ from the Materials Project"]}, "capture_of_a_carrier": {"charge_before": -1, "captures": "hole", "zero_phonon_line_eV": 4.57, "relaxation_energy_eV": 1.95, "mean_phonon_energy_meV": 86, "huang_rhys_factor": 22.6, "classical_barrier_to_nonradiative_capture_eV": 0.88, "emission_peak_if_radiative_eV": 2.62, "emission_width_at_300_K_eV": 1.0}}, "ground_state": {"method": "r²SCAN", "program": "our DFT code", "energy_above_hull_meV_per_atom": 0, "magnetic_order": "none"}, "notes_on_the_results": {"notes": ["Aligned by the mean electrostatic potential, HSE06's valence-band top lies 0.88 eV below r²SCAN's, and its conduction-band bottom 0.26 eV above r²SCAN's, whose gap is 6.13 eV with the supercell's settings. Unless it is said below, a deep level stays put while those edges move, so its depth changes by that edge's shift.", "The level (+1/−1) takes more than one electron at once (negative U), and there the charge 0 lies 0.32 eV higher.", "At a charge of +1, it has 4 O at 1.60 to 1.73 Å, where B had 3 O at 1.38 Å, and lies 0.5 Å off the site, and one O atom has moved 0.8 Å towards the defect's site. At a charge of −1, it has 3 O at 1.64 to 1.68 Å, where B had 3 O at 1.38 Å, and lies 0.6 Å off the site.", "At a charge of −1 the defect can capture a hole from the valence-band top, which frees 4.57 eV. The atoms then move, by 2.7 amu^½ Å in mass-weighted distance, and give 1.95 eV to phonons, so the emission peaks at 2.62 eV. Of that relaxation, 0.45 eV is the correction for the cell's size, mostly for the ions' polarisation beyond it. The motion and its forces are only those within the cell. By the forces that set off that motion, the phonons' mean energy is 86 meV, and so the Huang–Rhys factor is 23. That makes the band 0.97 eV wide at half its height in the cold, and 1.00 eV at 300 K. The two states' parabolas cross 0.88 eV up, which is the classical barrier to capture without light. Any error in HSE06's gap passes into these energies. This capture is at the level (0/−1), 4.57 eV above the valence-band top and 2.70 eV below the conduction-band bottom. That isn't among the levels above, since the state at a charge of 0 misses being stable by 0.32 eV where it comes nearest. In that state, with one unpaired electron and 51% of the atoms' spin on one Si and one O, it has 3 O at 1.62 Å, where B had 3 O at 1.38 Å, and lies 0.4 Å off the site. Stiff modes rule the phonons' mean energy, so the Huang–Rhys factor is a lower bound. The hole is taken from its band's edge, though by this method it first traps itself in this crystal, by 0.97 eV, which would lower the zero-phonon line by as much. In our tests in GaN, this method's emission peaks were 0.15 to 0.9 eV too low.", "O₂ is taken as no richer than at 1000 K and 1 bar, and all else is at 0 K. With the Fermi level less than 2.58 eV above the valence-band top, or less than 0.07 eV below the conduction-band bottom, its energy is below zero, so it would form until it had pushed the Fermi level back. The supercell's shape and volume were held, and the strain around this Si reaches its images, so the formation energies may be too high or too low.", "Only the nearest neighbours are listed, so longer bonds may be left out. HSE06 often makes so wide a gap too narrow, by a few tenths of an eV or, in the widest, by over 2 eV, so levels may lie further from one edge or both than is given, and one just inside the true gap may be missed. The edges' error also passes into the formation energies of charged states, and of those with a shallow or localised carrier."], "on_the_method": {"known_error": "Twenty donors' levels were 0.15 eV from measured ones on average, but the seven deeper than 0.1 eV were 0.4 off and the worst 1.4; formation energies were 0.5 eV off for Schottky and Frenkel pairs, nearly all in halides, and a like calculation of neutral oxygen vacancies was 0.8 eV off."}}, "run_times": {"this_property": ["Our DFT code, r²SCAN single point (28 atoms, 48 k-points): 10 s on 4 vCPUs (AMD EPYC).", "Our DFT code, HSE06 single point (28 atoms, 20 k-points): 38 s on 16 vCPUs (AMD EPYC).", "Our DFT code, r²SCAN single point with band energies (28 atoms, 108 k-points, bands at 4 k-points): 7 s on 16 vCPUs (AMD EPYC).", "Our DFT code, r²SCAN DFPT Γ-point phonons, permittivity and Born charges with their ground state (28 atoms, 48 k-points, further k-points of its own for the field's response): 37 s on 16 vCPUs (AMD EPYC).", "pydefect, finite-size charge corrections, 9 runs: 2 to 3 s each on 4 vCPUs, summing to 20 s.", "Its runs, timed or not, include those on the perfect crystal, and any on an element, but not those behind its hull of competing phases."]}}